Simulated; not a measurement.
{"formula": "CoPd2Te2", "space_group": "Ibam", "property": "core-level shift in X-ray photoemission", "of": {"line": "Te 3d", "reference": "NiTe₂, in space group 164"}, "method": {"name": "r²SCAN without spin–orbit coupling, with a core electron lifted to the Fermi level on one atom in a supercell of 80 atoms, and the valence electrons relaxed (ΔSCF). Our own script subtracts the reference crystal's result", "program": "VASP 6.6.1", "known_error": "Our only tests on magnets were ten lines of Fe, Co, Ni, NiO, Co₃Sn₂S₂, CuBi₂O₄ and VN (to which r²SCAN gives moments), of which divalent Cu's lay 1.5 eV below the measured one, and the others from 0.7 below to 0.4 above, while in ionic oxides without moments most lines were about 1 eV too high."}, "notes": ["The spins were started in the crystal's antiferromagnetic order. The reference, NiTe₂, is calculated with no moments allowed, so any shift includes what the moments themselves do.", "A positive shift is a higher binding energy than the reference's. The initial-state part is from the level's depth in the ground state, and the screening part is positive where the hole is screened less well than in the reference. Satellites, vibrations and surfaces are left out.", "The level's depth is from the crystal's own cell, and the screening part from two runs of the supercell with the same settings, with the hole and without. There the hole's atom is a species of its own, and the others may have softer PAW files.", "The reference was calculated at its measured structure.", "The remaining notes are on the crystal's structure and ground state.", "r²SCAN puts the magnetic metals Cr, Fe and Co too low in energy beside many of their compounds, so this crystal's energy above the hull may be too high."], "caution": "The crystal's structure or ground state is in some doubt; see the notes after the results.", "values": {"binding_energy_from_the_fermi_level_eV": 573.4, "binding_energy_shift_eV": 0.78, "initial_state_part_eV": 0.48, "screening_part_eV": 0.3, "counted_from": "the Fermi level", "reference_counted_from": "the Fermi level"}, "structure": {"cell": {"a": 6.307, "b": 11.152, "c": 5.219}, "sites": [["Co", "4a", 0, 0, 0.25], ["Pd", "8j", 0.1319, 0.3935, 0], ["Te", "8j", 0.2163, 0.1422, 0]], "relaxed_in": "r²SCAN", "starting_structure": "a calculated one from the Materials Project"}, "ground_state": {"method": "r²SCAN", "program": "our DFT code", "energy_above_hull_meV_per_atom": 72, "magnetic_order": "antiferromagnetic", "kind_of_order_is_decided_in_this_method": false}, "notes_on_the_results": {"notes": ["The remaining notes are on the crystal's structure and ground state.", "The magnetic order is undecided, since the lowest states are too close to rank with confidence. DFT often gives a metal weak moments that the real one lacks, so this one's may not be real."]}, "run_times": {"this_property": ["VASP, r²SCAN ground state with its core levels, 2 runs: 87 s (3 atoms, 3,757 k-points) and 65 min (20 atoms, 252 k-points, spin-polarised) on 16 vCPUs.", "VASP, r²SCAN ΔSCF core-level binding energy from a ground state and a core-hole run, 2 runs: 10 min (54 atoms, 25 k-points) and 3.1 h (80 atoms, 3×3×3 k-mesh, spin-polarised) on 16 vCPUs.", "Together these used 70 vCPU-hours.", "Its runs, timed or not, include those on its reference."]}}